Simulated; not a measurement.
{"formula": "Ba3IrO6", "space_group": "C2/m", "property": "magnetocrystalline anisotropy and orbital moments", "method": {"name": "r²SCAN with spin–orbit coupling, in the projected form, by second variation", "program": "dft", "known_error": "Our tests hardly cover such a crystal, and so don't give its error. r²SCAN has no unique form for spins that can tilt. On 60 random magnets with small cells, in the DFT code but with older PAW data and coarser k-meshes, the spin–orbit part in its multicollinear form, which we trust less, differed from the projected form's by a median of 21%, and had the other sign for 6. In the projected form, second variation came within 10% of self-consistent runs for 56 of the 58 of those that had both."}, "notes": ["These values belong to the calculated collinear order, which may well not be the real one, and another order would have others.", "With so heavy an element, second variation can be a third off a self-consistent result.", "With 4d and 5d ions we have set three insulators against measurements, whose sizes are uncertain by a factor of two or three. For SrRu₂O₆ and NaOsO₃ r²SCAN gave the measured easy axis, but a smaller size, by up to about five times, or fifteen with canting left out. For (NH₄)₂ReF₆, with rubidium standing in for its ammonium, it gave about twice the size that a powder's susceptibility suggests, and the other sign.", "The anisotropy is for 0 K, and includes the dipolar energy. We haven't tested the orbital moments against measurements.", "An element's sites are numbered as they come in the structure.", "The remaining notes are on the crystal's structure and ground state.", "With spin–orbit coupling a gap in r²SCAN is usually too narrow, so it needn't be nearer the real one than the gap without.", "The magnetic orders were compared without spin–orbit coupling, which is strong on Ir, and can change which is lowest.", "r²SCAN can choose the wrong magnetic order, or give one to a crystal that really has none."], "caution": "The crystal's structure or ground state is in some doubt; see the notes after the results.", "values": {"anisotropy_constant_MJ_per_m3": 1.17, "anisotropy_energy_meV_per_magnetic_atom": 1.2, "easy_axis": "[304]", "hard_axis": "[−0.27 0 1]", "direction_is_clear_of_the_known_error": null, "orbital_moments_μB": {"spins along [304]": {"Ir": -0.02, "O1": -0.019, "O2": 0.024}, "spins along b": {"Ir": -0.026, "O1": 0.029, "O2": 0.005}}}, "structure": {"cell": {"a": 10.491, "b": 6.074, "c": 6.325, "beta": 123.43}, "sites": [["Ba", "2a", 0, 0, 0], ["Ba", "4i", 0.2413, 0, 0.727], ["Ir", "2d", 0, 0.5, 0.5], ["O", "4i", 0.2924, 0, 0.2045], ["O", "8j", 0.054, 0.2756, 0.3451]], "relaxed_in": "r²SCAN", "starting_structure": "a calculated one from the Open Quantum Materials Database"}, "ground_state": {"method": "r²SCAN", "program": "dft", "energy_above_hull_meV_per_atom": 0, "magnetic_order": "antiferromagnetic"}, "notes_on_the_results": {"notes": ["These values may be far off, even in sign, since it is an insulator whose Ir has a d orbital of the minority spin that is 51% full.", "In the calculated order, spins are opposed in 2/3 of the Ir–Ir pairs at 6.07 Å and in 2/3 at 6.33 Å. The real crystal's pattern can be another.", "Spin–orbit coupling is added to the collinear state by second variation. In r²SCAN the spin moments within atomic spheres are Ir ±1.20, O1 ±0.18, O2 ±0.15 μB. Without spin–orbit coupling, and on a rough k-mesh, the gap is about 0.9 eV.", "The easiest direction comes out as [304]. Spins along b cost 1.23 meV per magnetic atom more, and along [−0.27 0 1], the hardest, 2.58. The barrier between the first two is K = 1.17 MJ/m³.", "In meV per magnetic atom, the energy along b less that along [304] is made of +1.24 from spin–orbit coupling in second variation and −0.01 from the dipolar fields between the atoms (without a sample's shape). Half the change in each element's spin–orbit energy is Ba −0.31, Ir +2.11, O −0.08. That splits what two elements cause together equally between them, and would add up to the first part if second order were exact. Here the shares add up to +1.72, which is far from it, so they are at best a rough guide to which element causes the anisotropy.", "Orbital moments are means over a site's atoms, projected on orthogonalised (Löwdin) atomic orbitals, in second variation, and positive where parallel to the atom's spin.", "The dipolar part is summed over the spin density of the run without spin–orbit coupling. It leaves out each atom's field on itself, taking an atom to be all the points that lie nearest to it.", "In its projected form, r²SCAN sees the spin density only along the direction that is being tested, so a tilt of the spins away from that direction has no exchange field.", "The finest k-mesh has 384 points, with a smearing of 0.05 eV. The directions are compared by their free energies at that smearing. The PAW data and the cutoff, of 627 eV, are the defaults of the DFT code.", "The remaining notes are on the crystal's structure and ground state.", "Without a U, the gap in r²SCAN of a compound with moments on an open d shell can be several times too narrow."]}, "run_times": {"this_property": ["r²SCAN single point (20 atoms, 48 k-points, spin-polarised): 26 s on 4 vCPUs (Intel Xeon).", "NumPy and SciPy, dipolar sum over the spin density: 13 s on 4 vCPUs (Intel Xeon).", "r²SCAN single point with force-theorem magnetic anisotropy, continued from the converged state, 2 runs (20 atoms, 48 k-points, spin-polarised): 99 s and 6.9 min (384-point k-mesh for the non-self-consistent bands) on 4 vCPUs (Intel Xeon).", "Together these used 37 vCPU-minutes."]}}